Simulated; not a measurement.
{"formula": "Ag3ReCl7", "space_group": "Cm", "property": "altermagnetism and spin splitting", "method": {"name": "r²SCAN+rVV10", "program": "dft", "known_error": "Its classing of a given order agreed with a second analysis for all 137 antiferromagnets in our tests, so it is as sure as the calculated order and structure."}, "notes": ["These values belong to the calculated collinear order, which may well not be the real one, and another order would have others.", "In the calculated order, spins are opposed in half of the Re–Re pairs at 6.61 Å and in all at 7.06 Å. The real crystal's pattern can be another.", "The values leave out spin–orbit coupling.", "The remaining notes are on the crystal's structure and ground state.", "Without a U, the gap in r²SCAN+rVV10 of a compound with moments on an open d shell can be several times too narrow.", "With spin–orbit coupling a gap in r²SCAN+rVV10 is usually too narrow, so it needn't be nearer the real one than the gap without.", "The magnetic orders were compared without spin–orbit coupling, which is strong on Re, and can change which is lowest.", "r²SCAN+rVV10 can choose the wrong magnetic order, or give one to a crystal that really has none."], "caution": "The crystal's structure or ground state is in some doubt; see the notes after the results.", "values": {"is_altermagnet": false, "largest_spin_moment_within_a_sphere_μB": 1.71}, "structure": {"cell": {"a": 11.182, "b": 7.059, "c": 7.835, "beta": 121.66}, "sites": [["Ag", "2a", 0, 0, 0], ["Ag", "4b", -0.0482, 0.205, 0.4196], ["Re", "2a", 0.6024, 0, -0.1057], ["Cl", "2a", 0.1203, 0, 0.3684], ["Cl", "2a", 0.5772, 0, 0.167], ["Cl", "2a", 0.6293, 0, 0.6119], ["Cl", "4b", -0.0748, 0.2623, 0.7262], ["Cl", "4b", 0.2712, 0.2572, 0.038]], "relaxed_in": "r²SCAN+rVV10", "starting_structure": "a calculated one from the Alexandria database"}, "ground_state": {"method": "r²SCAN+rVV10", "program": "dft", "energy_above_hull_meV_per_atom": 55, "magnetic_order": "antiferromagnetic"}, "notes_on_the_results": {"notes": ["It isn't an altermagnet, since a translation takes one spin's atoms to the other's, which makes the two spins' bands the same at every k-point. None of the orders that were searched is one.", "The remaining notes are on the crystal's structure and ground state.", "The crystal's relaxation moved far from the starting structure."]}}